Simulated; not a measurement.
{"formula": "LaPt3Au2", "space_group": "P6/mmm", "property": "relaxed structure and formation energy", "method": {"name": "r²SCAN", "program": "dft", "known_error": "On alloys and other crystals with few anions or none in our tests, it missed measured formation enthalpies by 0.05 eV per atom and volumes by 1.5% on average. Its competing phases and elements may have used any of our builds. Put on one zero, their energies agreed within 0.13 meV per atom in nine of ten, but about one magnetic run in fifty ended in another state."}, "notes": ["A learned potential took the relaxation's first steps, and DFT finished it. No distortion of lower symmetry was looked for, except any that an order of spins or orbitals brings, so the crystal may be unstable against one.", "The values with spin–orbit coupling rest on a further run, with no atom moved. All the others leave it out.", "The hull is built from a list of measured and predicted phases of these elements, in the same method. Most of those were relaxed by a learned potential and then loosely by DFT, which in a few left the potential's cell as it was.", "In our tests the cohesive energies of 22 transition metals missed by 0.4 eV per atom on average, and a compound carries its elements' errors in proportion.", "The states at the Fermi level are averaged over about 0.1 eV.", "The formation energy is relative to double hcp La, fcc Pt and fcc Au.", "Our list of phases has no other structure of this formula, so none was compared."], "values": {"formation_energy_eV_per_atom": -0.7, "energy_above_hull_meV_per_atom": 47, "cohesive_energy_eV_per_atom": 5.34, "band_gap_eV": 0.0, "states_at_fermi_level_per_eV_per_atom": 0.45, "unenhanced_sommerfeld_coefficient_mJ_per_K2_per_mol_of_atoms": 1.06, "density_g_per_cm3": 15.83, "volume_Å3_per_atom": 19.55, "magnetic_order": "none", "formation_energy_with_spin_orbit_eV_per_atom": -0.694, "band_gap_with_spin_orbit_eV": 0.0, "states_at_fermi_level_with_spin_orbit_per_eV_per_atom": 0.47, "dimensions_of_bonding": 3, "is_polar": false, "nearest_neighbours_Å": {"Pt–Au": 2.74, "La–Au": 3.18}, "neighbours": {"La": "6 Au at 3.18 Å and 12 Pt at 3.55 Å", "Pt": "4 Au at 2.74 Å, 4 Pt at 2.75 Å and 4 La at 3.55 Å [icosahedron]", "Au": "6 Pt at 2.74 Å, 3 La at 3.18 Å and 3 Au at 3.18 Å"}, "lowest_mixture_of_other_formulas": [{"formula": "LaPt2Au3", "space_group": "Imm2", "share_of_atoms": 0.667, "formation_energy_eV_per_atom": -0.707, "structure_is_by_analogy": true}, {"formula": "LaPt5", "space_group": "P6/mmm", "share_of_atoms": 0.333, "formation_energy_eV_per_atom": -0.83, "structure_is_from": "the Materials Project"}], "energy_above_that_mixture_meV_per_atom": 47}, "structure": {"cell": {"a": 5.5, "c": 4.478}, "sites": [["La", "1a", 0, 0, 0], ["Pt", "3g", 0.5, 0, 0.5], ["Au", "2c", "1/3", "2/3", 0]], "relaxed_in": "r²SCAN", "before_relaxation": {"source": "a calculated one from the Alexandria database", "space_group": "P6/mmm", "cell": {"a": 5.533, "c": 4.53}, "sites": [["La", "1a", 0, 0, 0], ["Pt", "3g", 0.5, 0, 0.5], ["Au", "2c", "1/3", "2/3", 0]]}}, "notes_on_the_results": {"notes": ["No lower state came from starting with parallel spins."]}, "run_times": {"relaxation_and_ground_state": ["The learned potential PET-MAD, first guess at the structure, which DFT may not use (6 atoms): 11 s on 4 vCPUs (AMD EPYC).", "r²SCAN single point, 5 runs (6 atoms): from 6 s (392 k-points, light settings) to 10 s (891 k-points) on 4 vCPUs (AMD EPYC), summing to 42 s.", "r²SCAN relaxation (6 atoms, 441 k-points, 4 steps): 13 s on 4 vCPUs (AMD EPYC).", "r²SCAN relaxation (6 atoms, 891 k-points, 3 steps): 9 s on 16 vCPUs (AMD EPYC).", "r²SCAN single point with band energies (6 atoms, 441 k-points, bands at 166 k-points): 14 s on 4 vCPUs (AMD EPYC).", "r²SCAN single point with density of states (6 atoms, 189 k-points, 1,512-point k-mesh for the density of states): 16 s on 4 vCPUs (AMD EPYC).", "r²SCAN+SOC single point with density of states (6 atoms, 189 k-points, 1,512-point k-mesh for the density of states): 17 s on 16 vCPUs (AMD EPYC).", "Together these used 13 vCPU-minutes."]}}